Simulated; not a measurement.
{"formula": "RbNaTiO3", "space_group": "C2/c", "property": "surface energy and band edges", "of": {"face": "(1 0 1)", "termination": "O, with RbNaTiO at 0.15 Å beneath it as cut"}, "method": {"name": "r²SCAN on a slab, with HSE06 for the band edges that are marked so", "program": "dft", "known_error": "In our tests on ten faces, ionisation energies were on average 0.4 eV off in HSE06 and 0.8 in r²SCAN, and up to 1.1 and 1.7 too low (MgO), and seven faces' affinities 0.3 and 0.4 eV off on average, and up to 0.9 and 1.2; the surface energy is untested."}, "notes": ["The band edges are the crystal's own, and leave out the face's states in the gap.", "The cut breaks 17.7 Rb–O (2.84 to 3.39 Å), 4.4 Na–O (2.32 Å) and 4.4 Ti–O (1.94 Å) bonds per nm², for the two new faces together.", "The slab is bare and stoichiometric. A learned potential (PET-OMat) chose its cut and starting positions, from which r²SCAN relaxed it, with its middle held. A reconstruction may have been missed.", "The remaining notes are on the crystal's structure and ground state.", "In a wide-gap oxide of Ti, V, Nb, Ta, Mo or W, the gap in r²SCAN is typically 0 to 15% below the measured edge of absorption, by our tests."], "structure": {"cell": {"a": 5.879, "b": 10.965, "c": 5.54, "beta": 92.3}, "sites": [["Rb", "4e", 0, 0.2326, 0.25], ["Na", "4e", 0, 0.9244, 0.25], ["Ti", "4e", 0, 0.5517, 0.25], ["O", "4e", 0, 0.7118, 0.25], ["O", "8f", 0.2146, 0.4924, 0.4985]], "relaxed_in": "r²SCAN", "starting_structure": "a calculated one from the Materials Project", "slab": {"atoms": 108, "thickness_A": 17.8, "surface_cell": {"a": 8.24, "b": 10.96, "gamma": 90.0}}}, "values": {"surface_energy_J_per_m2": 0.69, "ionisation_energy_eV": 5.45, "electron_affinity_eV": 1.38, "ionisation_energy_hse06_eV": 6.17, "electron_affinity_hse06_eV": 0.85, "gap_at_face_eV": 3.64, "filled_surface_states_above_valence_top_eV": 0.43, "tensile_surface_stress_averaged_over_directions_N_per_m": 0.9, "outer_atoms_move_out_from_slab_middle_A": {"O": 0.19}}, "ground_state": {"method": "r²SCAN", "program": "dft", "energy_above_hull_meV_per_atom": 0, "magnetic_order": "none"}, "run_times": {"this_property": ["The learned potential PET-OMat, first guess at the structure, which DFT may not use (12 atoms): 11 s on 4 vCPUs (AMD EPYC).", "The learned potential PET-OMat, screening and relaxations of candidate slabs, 4 runs (at most 128 atoms): from 66 s (1 face) to 9.1 min (14 faces) on 16 vCPUs (AMD EPYC), summing to 13 min.", "r²SCAN relaxation in a fixed cell, 8 runs (cell with vacuum): from 10 s (24 atoms, 9 k-points, 5 steps) to 47 s (108 atoms, 6 k-points, 4 steps) on 16 vCPUs (AMD EPYC), summing to 3.6 min.", "r²SCAN single point, 8 runs (cell with vacuum): from 11 s (36 atoms, 16 k-points) to 43 s (108 atoms, 6 k-points) on 16 vCPUs (AMD EPYC), summing to 3.3 min.", "r²SCAN single point, 7 runs: from 8 s (12 atoms, 72 k-points) to 27 s (24 atoms, 16 k-points, cell with vacuum) on 4 vCPUs (AMD EPYC), summing to 2.0 min.", "r²SCAN single point with band energies, 4 runs (cell with vacuum): from 29 s (36 atoms, 16 k-points, bands at 38 k-points) to 82 s (108 atoms, 6 k-points, bands at 14 k-points) on 16 vCPUs (AMD EPYC), summing to 3.8 min.", "r²SCAN single point with band energies, 2 runs (12 atoms, bands at 1 k-point): 7 s (32 k-points) and 7 s (45 k-points) on 4 vCPUs (AMD EPYC).", "HSE06 single point with band energies (12 atoms, 32 k-points, bands at 1 k-point): 9 s on 16 vCPUs (AMD EPYC).", "HSE06 single point, 4 runs (cell with vacuum): from 20 s (24 atoms, 9 k-points) to 2.0 min (72 atoms, 4 k-points) on 16 vCPUs (AMD EPYC), summing to 4.8 min.", "Together these used 7.9 vCPU-hours.", "These runs were for 4 cuts of its faces together."]}}